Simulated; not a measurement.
{"formula": "Y2NiIr4Ga3", "space_group": "P-4m2", "property": "orbital make-up of the electronic states", "method": {"name": "r²SCAN, with Löwdin's projections of the states", "program": "our DFT code", "known_error": "In our tests on 61 crystals, our DFT code and VASP agreed within 0.05 eV on a centre and 1 point on a share nine times in ten, but another choice of orbitals often changes a share by 10 to 60% of itself, and typically moves a centre by 0.1 eV, or by 0.3 for an early metal's d and 0.7 for a metal's p."}, "notes": ["Our DFT code projects the states on free atoms' orbitals, made orthogonal by Löwdin's method, and our own script averages over energy, so counts and shares are approximate.", "A shell's centre is the mean energy of the middle 80% of its filled states, over all its element's atoms, and its marks are the means around their 10% and 90% points. Its count includes its share of the bonds, so a formally empty shell has one too.", "Energies are from the Fermi level, and states are counted down to −12 eV, or −17 for Y 4d, Ga 4s and Ga 4p. A shell may have gaps between its marks, so its centre is a mean and needn't be a level. Weight in a distant band can pull a mark far out, and the centre too.", "Densities of states are of both spins, and are converged to about 5%, except beside narrow peaks and in dips. Those at the Fermi level are averaged over about 0.1 eV, so beside a steep edge they take in its tail.", "The rest of the states lies in shells that aren't named, such as most elements' outer s, or in no orbital, as between the atoms. Most metals' empty p shells aren't projected on, so their neighbours' counts and shares take in part of that weight.", "The d shell of Y is wide enough to take in part of the neighbours' states, so its weight in the filled states and at the Fermi level can be too high.", "These states are calculated without spin–orbit coupling, which would split Ir 5d.", "The remaining notes are on the crystal's structure and ground state.", "r²SCAN can give a metal moments that are too large, or that the real one lacks, and can choose the wrong order."], "caution": "The crystal's structure or ground state is in some doubt; see the notes after the results.", "values": {"filled_shells": {"Y 4d": {"electrons_per_atom": 1.9, "centre_eV": -2.8, "lower_mark_eV": -6.7, "upper_mark_eV": -0.5}, "Ni 3d": {"electrons_per_atom": 8.7, "centre_eV": -1.92, "lower_mark_eV": -3.7, "upper_mark_eV": -0.5}, "Ir 5d": {"electrons_per_atom": 8.1, "centre_eV": -2.65, "lower_mark_eV": -4.6, "upper_mark_eV": -0.9}, "Ga 4s": {"electrons_per_atom": 1.2, "centre_eV": -7.38, "lower_mark_eV": -8.9, "upper_mark_eV": -2.9}, "Ga 4p": {"electrons_per_atom": 2.3, "centre_eV": -3.55, "lower_mark_eV": -5.9, "upper_mark_eV": -0.9}}, "states_at_the_fermi_level_per_eV_per_atom": 0.53, "mean_states_per_eV_per_atom_in_ranges_from_the_fermi_level": {"−1.5 to 0 eV": 0.98, "−0.3 to 0 eV": 0.52, "0 to 0.3 eV": 0.55, "0 to 1.5 eV": 0.52}, "shares_at_the_fermi_level_percent": {"Ir 5d": 42, "Ni 3d": 20, "Ga 4p": 14, "Y 4d": 13, "Ga 4s": 3, "the rest": 7}, "states_at_the_fermi_level_per_eV_per_atom_of_its_element": {"Y 4d": 0.35, "Ni 3d": 1.07, "Ir 5d": 0.57, "Ga 4s": 0.06, "Ga 4p": 0.25}}, "structure": {"cell": {"a": 4.078, "c": 10.462}, "sites": [["Y", "2g", 0, 0.5, 0.2501], ["Ni", "1a", 0, 0, 0], ["Ir", "1c", 0.5, 0.5, 0.5], ["Ir", "1d", 0, 0, 0.5], ["Ir", "2g", 0, 0.5, 0.8656], ["Ga", "1b", 0.5, 0.5, 0], ["Ga", "2g", 0, 0.5, 0.6338]], "relaxed_in": "r²SCAN", "starting_structure": "a calculated one from the Alexandria database"}, "ground_state": {"method": "r²SCAN", "program": "our DFT code", "energy_above_hull_meV_per_atom": 80, "magnetic_order": "ferromagnetic", "kind_of_order_is_decided_in_this_method": false}, "notes_on_the_results": {"notes": ["Within 1.5 eV of the Fermi level the density of states, per eV and atom and averaged over about 0.1 eV, is highest (1.28) at −1.00 eV. Within 1.5 eV of the Fermi level it is lowest (0.41) at +0.60 eV.", "The remaining notes are on the crystal's structure and ground state.", "The magnetic order is undecided, since the lowest states are too close to rank with confidence."]}, "run_times": {"this_property": ["Our DFT code, r²SCAN single point with density of states (10 atoms, 324 k-points, 1,792-point k-mesh for the density of states, spin-polarised): 1.8 min on 16 vCPUs (Intel Xeon)."]}}